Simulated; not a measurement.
{"formula": "LiNiCl4", "space_group": "P-1", "property": "refractive index and optical absorption", "method": {"name": "r²SCAN+U+rVV10 by independent particles, moved to HSE06's gap, without excitons, local fields, phonons or spin–orbit coupling", "program": "dft", "known_error": "We have no test on magnets, and in our tests on 54 other crystals with direct gaps over 1.2 eV, it missed the refractive index measured below the gap by 3% on average."}, "notes": ["HSE06 can hold up moments and open a false gap in a compound that is really a metal, as many with one d electron or a mixed valence are.", "The onsets share the error of HSE06's gap. In our tests on 44 magnetic insulators of 3d metals, HSE06 missed the measured gap, mostly an edge of absorption, by 0.7 eV on average, and was usually too wide.", "The remaining notes are on the crystal's structure and ground state.", "In our tests on five chlorides and bromides, the gap in r²SCAN with a U was up to 1.5 eV too narrow.", "r²SCAN+U+rVV10 can choose the wrong magnetic order, or give one to a crystal that really has none."], "caution": "Some of these results are doubtful; see the notes after them.", "values": {"refractive_index_at_long_wavelengths": 2.37, "electronic_permittivity": 5.71, "refractive_index_at_589_nm": 2.27, "refractive_index_at_589_nm_by_polarisation": {"at 36° from c": 1.81, "at 24° from a": 1.84, "at 48° from b": 3.16}, "birefringence_at_long_wavelengths": 0.691, "birefringence_at_589_nm": 1.351, "abbe_number": null, "onset_of_direct_absorption_at_1_per_μm_eV": 1.58, "onset_above_band_gap_eV": 0.1, "onset_of_direct_absorption_at_10_per_μm_eV": 1.66, "direct_absorption_at_589_nm_per_μm": 28, "efficiency_of_an_ideal_solar_cell_0.5_μm_thick_by_direct_absorption_percent": 28.3}, "structure": {"cell": {"a": 3.497, "b": 6.041, "c": 5.877, "alpha": 102.83, "beta": 102.25, "gamma": 90.99}, "sites": [["Li", "1a", 0, 0, 0], ["Ni", "1e", 0.5, 0.5, 0], ["Cl", "2i", 0.1288, 0.3939, 0.2358], ["Cl", "2i", 0.4086, 0.1488, 0.766]], "relaxed_in": "r²SCAN+U+rVV10 (U = 2.4 eV on Ni)", "starting_structure": "a calculated one from the Alexandria database"}, "ground_state": {"method": "r²SCAN+U+rVV10", "program": "dft", "energy_above_hull_meV_per_atom": 102, "magnetic_order": "antiferromagnetic"}, "notes_on_the_results": {"notes": ["Every transition is moved up by 0.95 eV, which makes the least direct gap 1.58 eV, as in HSE06. The band gap in HSE06 is 1.47 eV, and without phonons nothing is absorbed between the two.", "The transition across r²SCAN+U+rVV10's least direct gap is weak: its Kane energy 2|p|²/m is 0.02 eV, as a mean over polarisations. No transition at that point up to 3.0 eV higher has a mean Kane energy of 1 eV. But absorption is strong just above that gap, so the transition across the least direct gap doesn't describe the edge.", "The polarisations' onsets lie close together: their spread, from where one reaches 1 per μm to where all do, is 0.01 eV.", "Up to 9 eV, the mean ε₂, smoothed by 0.1 eV, has peaks of 7.5 at 1.9 eV and 4.5 at 3.8 eV.", "Light of 589 nm lies above the direct gap, so the index there is the real part of a complex one, which we haven't tested and which can change fast with the wavelength. The mean index doesn't rise from 656 nm to 486, where it is 2.95 and 1.74, so it has no Abbe number.", "The mean indices, the absorption, its onsets and the efficiency are from n and k averaged over the three principal polarisations, whose permittivities are the eigenvalues of the complex tensor. The electronic permittivity is the mean of those eigenvalues in the static limit, and so needn't be the mean index squared. At 589 nm the three polarisations have indices of 1.70, 1.95 and 3.17, and coefficients 4πk/λ of 6.3, 31 and 45 per μm. The principal polarisations aren't all linear here, so their indices differ from those of linear ones, which give the birefringence. Where the polarisations differ much, a real film or powder can be far from their mean, depending on its grains' size and orientation.", "Sunlight (AM1.5G) offers 29.9 mA/cm² above the band gap of 1.47 eV, of which a film 500 nm thick on a mirror, with no reflection at its front, absorbs 26.2 by direct transitions. With only the radiative loss of a perfect absorber with that gap, a film's efficiency would be 28.3%. That is as uncertain as the absorption near the edge.", "The shift exceeds the gap that it corrects, so the strength of the absorption near the edge is uncertain. Where that absorption is strong, the index is uncertain too, even at long wavelengths. In a magnet one shift for all transitions is crude, and those within an ion's own shell, which colour many such crystals, are missing. Local fields would lower the index and the absorption most for light polarised perpendicular to its layers. In our tests on four layered semiconductors, that index less the one within the layers was 0.2 to 0.6 too high, so a large birefringence may be half the real one, and a small one many times too small or of the wrong sign."]}, "run_times": {"this_property": ["HSE06 single point with band energies (12 atoms, 36 k-points, bands at 9 k-points, spin-polarised): 32 s on 16 vCPUs (AMD EPYC).", "r²SCAN+U+rVV10 single point with independent-particle optics (12 atoms, 162 k-points, 105 bands, k·p interpolation between the k-points, spin-polarised): 42 s on 16 vCPUs (AMD EPYC).", "r²SCAN+U+rVV10 single point with independent-particle optics (12 atoms, 162 k-points, 1 k-point for the optics, 28 empty bands, spin-polarised): 99 s on 16 vCPUs (Intel Xeon).", "Together these used 46 vCPU-minutes."]}}